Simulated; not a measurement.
{"formula": "ScMgRh2", "space_group": "Fm-3m", "property": "plasma frequency and Fermi velocity", "method": {"name": "r²SCAN", "program": "Our DFT code and BoltzTraP2 26.3.1", "known_error": "In our tests on 28 metals, its plasma frequencies missed the measured ones by 13% in the median and were mostly too high, most of all in the magnets Fe and FeSn, at 1.7 and 2.6 times the measured."}, "notes": ["BoltzTraP2 interpolated the bands from 286 irreducible k-points. The sums over the Fermi surface are at 300 K, without spin–orbit coupling. The plasma frequency is Drude's, unscreened. All electrons are taken to have one mean free path λ, which isn't calculated. Correlations that make electrons heavier are left out."], "structure": {"cell": {"a": 6.296}, "sites": [["Sc", "4a", 0, 0, 0], ["Mg", "4b", 0.5, 0.5, 0.5], ["Rh", "8c", 0.25, 0.25, 0.25]], "relaxed_in": "r²SCAN", "starting_structure": "a calculated one from the Open Quantum Materials Database"}, "values": {"plasma_frequency_eV": 6.0, "rms_fermi_velocity_1e5_m_per_s": 7.23, "resistivity_times_mean_free_path_1e-16_ohm_m2": 10.1}, "ground_state": {"method": "r²SCAN", "program": "our DFT code", "energy_above_hull_meV_per_atom": 0, "magnetic_order": "none"}, "repeats": [{"of": "a sum over the Fermi surface", "report": ["Fermi surface at 300 K, on the structure that our DFT code relaxed, by BoltzTraP2 on VASP's bands in r²SCAN without spin–orbit coupling.", "The plasma frequency is 6.00 eV in all directions. The root-mean-square velocity is 7.23 × 10⁵ m/s. On its own k-mesh and at 300 K, this sum has 0.41 states per eV and atom at the Fermi level.", "With one mean free path for all electrons, the resistivity times that path is 10.1 × 10⁻¹⁶ Ω m² in all directions.", "Each run chooses its own uniform k-mesh, which here has 9,261 points, so part of any difference from another run may be the mesh's."], "run_times": {"this_calculation": ["BoltzTraP2, band interpolation and Boltzmann transport, 3 runs (4 atoms, 3 bands): from 7 s (56 irreducible k-points) to 10 s (286 irreducible k-points) on 4 vCPUs (AMD EPYC), summing to 24 s."]}}], "notes_on_the_results": {"notes": ["On their own k-mesh, these sums have 0.41 states per eV and atom at the Fermi level."]}, "run_times": {"this_property": ["Our DFT code, r²SCAN single point with band energies, 5 runs (4 atoms, 9×9×9 k-mesh): from 3 s (bands at 56 k-points) to 10 s (bands at 320 k-points) on 4 vCPUs (AMD EPYC), summing to 30 s.", "BoltzTraP2, band interpolation and Boltzmann transport, 3 runs (4 atoms, 3 bands): from 7 s (120 irreducible k-points) to 8 s (56 irreducible k-points) on 4 vCPUs (AMD EPYC), summing to 22 s.", "Together these used 3.5 vCPU-minutes."]}}